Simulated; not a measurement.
{"formula": "Sr2EuAsCl3", "space_group": "P4/mmm", "property": "refractive index and optical absorption", "method": {"name": "r²SCAN+rVV10 by independent particles, moved to HSE06's gap, without excitons, local fields, phonons or spin–orbit coupling", "program": "dft", "known_error": "We have no test on magnets, and in our tests on 54 other crystals with direct gaps over 1.2 eV, it missed the refractive index measured below the gap by 3% on average."}, "notes": ["The onsets share the error of HSE06's gap. In our tests on three rock-salt chalcogenides of divalent europium, HSE06's gap was 1 to 1.5 eV narrower than the measured one, and we have no test on its other compounds.", "The remaining notes are on the crystal's structure and ground state.", "r²SCAN can make the volume of a compound of divalent Eu 5% too small.", "r²SCAN puts europium's filled 4f states too high, so the real gap may be much wider than r²SCAN's.", "r²SCAN+rVV10 can choose the wrong magnetic order, or give one to a crystal that really has none."], "caution": "Some of these results are doubtful; see the notes after them.", "values": {"refractive_index_at_long_wavelengths": 2.05, "electronic_permittivity": 4.21, "refractive_index_at_589_nm": 2.31, "refractive_index_at_589_nm_by_polarisation": {"across c": 2.24, "along c": 2.46}, "birefringence_at_long_wavelengths": 0.103, "birefringence_at_589_nm": 0.219, "abbe_number": null, "onset_of_direct_absorption_at_1_per_μm_eV": 1.87, "onset_above_band_gap_eV": 0.01, "onset_of_direct_absorption_at_10_per_μm_eV": 2.15, "direct_absorption_at_589_nm_per_μm": 9.0, "efficiency_of_an_ideal_solar_cell_0.5_μm_thick_by_direct_absorption_percent": 25.2}, "structure": {"cell": {"a": 6.029, "c": 5.993}, "sites": [["Sr", "2e", 0, 0.5, 0.5], ["Eu", "1a", 0, 0, 0], ["As", "1b", 0, 0, 0.5], ["Cl", "1d", 0.5, 0.5, 0.5], ["Cl", "2f", 0, 0.5, 0]], "relaxed_in": "r²SCAN+rVV10", "starting_structure": "a calculated one from the Open Quantum Materials Database"}, "ground_state": {"method": "r²SCAN+rVV10", "program": "dft", "energy_above_hull_meV_per_atom": 36, "magnetic_order": "antiferromagnetic"}, "notes_on_the_results": {"notes": ["Every transition is moved up by 1.40 eV, which makes the least direct gap 1.86 eV, as in HSE06. That is also its band gap.", "The transition across r²SCAN+rVV10's least direct gap is weak: its Kane energy 2|p|²/m is 0.23 eV, as a mean over polarisations (0.35 across c and 0.00 along c). That is summed over the 2 transitions within about 0.03 eV of the lowest. The first transition at that point whose mean Kane energy is 1 eV or more lies 1.31 eV higher.", "The polarisations' onsets lie close together: their spread, from where one reaches 1 per μm to where all do, is 0.04 eV.", "Up to 9 eV, the mean ε₂, smoothed by 0.1 eV, has peaks of 2.0 at 2.2 eV, 2.6 at 4.0 eV and 2.8 at 6.5 eV.", "Light of 589 nm lies above the direct gap, so the index there is the real part of a complex one, which we haven't tested and which can change fast with the wavelength. The mean index doesn't rise from 656 nm to 486, where it is 2.46 and 1.99, so it has no Abbe number.", "Sunlight (AM1.5G) offers 17.9 mA/cm² above the band gap of 1.86 eV, of which a film 500 nm thick on a mirror, with no reflection at its front, absorbs 17.5. With only the radiative loss of a perfect absorber with that gap, a film's efficiency would be 25.2%. That is as uncertain as the absorption near the edge.", "The shift exceeds the gap that it corrects, so the strength of the absorption near the edge is uncertain. Where that absorption is strong, the index is uncertain too, even at long wavelengths. In a magnet one shift for all transitions is crude, and those within an ion's own shell, which colour many such crystals, are missing. r²SCAN+rVV10 misplaces the f levels of Eu, so the transitions from or to them are unreliable."]}, "run_times": {"this_property": ["HSE06 single point with band energies (14 atoms, 18 k-points, bands at 4 k-points, spin-polarised): 46 s on 16 vCPUs (Intel Xeon).", "r²SCAN+rVV10 single point with independent-particle optics (14 atoms, 100 k-points, 50-point k-mesh for the optics, 193 bands, k·p interpolation between the k-points, spin-polarised): 32 s on 16 vCPUs (AMD EPYC).", "r²SCAN+rVV10 single point with independent-particle optics (14 atoms, 100 k-points, 1 k-point for the optics, 63 empty bands, spin-polarised): 52 s on 16 vCPUs (Intel Xeon).", "Together these used 35 vCPU-minutes."]}}